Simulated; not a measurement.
{"formula": "Rb2UTe2Se", "space_group": "C2/m", "property": "band gap", "method": {"name": "HSE06, without phonons or spin–orbit coupling", "program": "dft", "known_error": "We have no test on such magnets, and in our tests on four magnetic dioxides of actinides HSE06 missed the measured gap by 0.3 eV on average."}, "notes": ["Whether the gap is direct is judged in the zone of the magnetic cell, which is twice as large as the crystal's primitive cell and folds its bands.", "Spin–orbit coupling, which is left out, splits the 5f bands of uranium, and may change this gap markedly.", "HSE06 with spin–orbit coupling isn't set up here for magnets.", "The remaining notes are on the crystal's structure and ground state.", "A partly filled 5f shell has several states in r²SCAN, and a calculation can end in one that is up to 0.1 eV per atom above the lowest, with another gap and another ranking of the magnetic orders.", "The ground state's moments on uranium are the spins alone, without the orbital moments that spin–orbit coupling brings. The real moments on uranium, and their order, may be quite different, or they may vanish.", "r²SCAN+rVV10 can choose the wrong magnetic order, or give one to a crystal that really has none."], "caution": "Some of these results are doubtful; see the notes after them.", "values": {"band_gap_eV": 1.99, "gap_type": "indirect", "least_direct_gap_eV": 2.02, "band_gap_with_spin_orbit_eV": null}, "structure": {"cell": {"a": 8.027, "b": 13.695, "c": 8.558, "beta": 107.45}, "sites": [["Rb", "2a", 0, 0, 0], ["Rb", "2d", 0, 0.5, 0.5], ["Rb", "4g", 0, 0.36, 0], ["U", "4h", 0, 0.1589, 0.5], ["Te", "8j", 0.2414, 0.1892, 0.2836], ["Se", "4i", 0.1844, 0, 0.6929]], "relaxed_in": "r²SCAN+rVV10", "starting_structure": "a calculated one, made by putting other elements into a structure from the Materials Project or the Crystallography Open Database and relaxing it with the learned potential PET-OMat"}, "ground_state": {"method": "r²SCAN+rVV10", "program": "dft", "energy_above_hull_meV_per_atom": 0, "band_gap_eV": 0.35, "magnetic_order": "antiferromagnetic"}, "notes_on_the_results": {"notes": ["HSE06's state is the lower of two that were found with the d or f orbitals filled differently, by 3 meV per atom.", "The remaining notes are on the crystal's structure and ground state.", "Against the structure on which the magnetic orders were first compared, the lowest one's relaxation strains the crystal by up to 1.3% and shifts atoms by up to 0.04 Å.", "r²SCAN puts the filled 5f levels of uranium too high and the empty ones too low, so the real gap may be much wider than r²SCAN's. Spin–orbit coupling, which is left out, splits the 5f bands of uranium, and may change the band gap markedly."]}, "run_times": {"this_property": ["HSE06 single point with band energies, 2 runs (24 atoms, 8 k-points, bands at 5 k-points, spin-polarised): 25 to 51 min each on 32 vCPUs (Intel Xeon).", "PBEsol+U single point, 2 runs (24 atoms, 4 k-points, spin-polarised): 15 s to 3.6 min each on 4 vCPUs (AMD EPYC).", "PBEsol+U search for the lowest filling of the orbitals (24 atoms, 4 k-points, spin-polarised, light settings): 7.6 min on 4 vCPUs (AMD EPYC).", "Together these used 41 vCPU-hours."]}}